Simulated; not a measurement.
{"formula": "ZrSnSe2", "space_group": "R-3m", "property": "relaxed structure and formation energy", "method": {"name": "r²SCAN+rVV10", "program": "dft"}, "notes": ["A learned potential took the relaxation's first steps, and DFT finished it. No distortion of lower symmetry was looked for, except any that an order of spins or orbitals brings, so the crystal may be unstable against one.", "The values with spin–orbit coupling rest on a further run, with no atom moved. All the others leave it out.", "The hull is built from a list of measured and predicted phases of these elements, in the same method. Most of those were relaxed by a learned potential and then loosely by DFT, which in a few left the potential's cell as it was.", "In our tests the cohesive energies of 22 transition metals missed by 0.4 eV per atom on average, and a compound carries its elements' errors in proportion.", "The states at the Fermi level are averaged over about 0.1 eV.", "The formation energy is relative to ω-Zr (lower in r²SCAN+rVV10 than its usual form), grey Sn and trigonal Se.", "Our list of phases has no other structure of this formula, so none was compared."], "structure": {"cell": {"a": 3.647, "c": 27.534}, "sites": [["Zr", "3a", 0, 0, 0], ["Sn", "3b", 0, 0, 0.5], ["Se", "6c", 0, 0, 0.3936]], "relaxed_in": "r²SCAN+rVV10", "before_relaxation": {"source": "a calculated one from the Alexandria database", "space_group": "R-3m", "cell": {"a": 3.667, "c": 27.89}, "sites": [["Zr", "3a", 0, 0, 0], ["Sn", "3b", 0, 0, 0.5], ["Se", "6c", 0, 0, 0.3936]]}}, "values": {"formation_energy_eV_per_atom": -1.035, "energy_above_hull_meV_per_atom": 142, "cohesive_energy_eV_per_atom": 4.75, "band_gap_eV": 0.0, "states_at_fermi_level_per_eV_per_atom": 0.49, "unenhanced_sommerfeld_coefficient_mJ_per_K2_per_mol_of_atoms": 1.15, "density_g_per_cm3": 5.78, "volume_Å3_per_atom": 26.42, "magnetic_order": "none", "formation_energy_with_spin_orbit_eV_per_atom": -1.033, "band_gap_with_spin_orbit_eV": 0.0, "states_at_fermi_level_with_spin_orbit_per_eV_per_atom": 0.49, "dimensions_of_bonding": 3, "is_polar": false, "nearest_neighbours_Å": {"Zr–Se": 2.68, "Sn–Se": 2.93}, "neighbours": {"Zr": "6 Se at 2.68 Å and 6 Zr at 3.65 Å [ZrSe₆ octahedron, angles 86 to 94°]", "Sn": "2 Se at 2.93 Å (180° apart) and 6 Sn at 3.65 Å", "Se": "3 Zr at 2.68 Å and 1 Sn at 2.93 Å"}, "lowest_mixture_of_other_formulas": [{"formula": "ZrSe2", "space_group": "P-3m1", "share_of_atoms": 0.75, "formation_energy_eV_per_atom": -1.57, "structure_is_from": "the Materials Project"}, {"formula": "Sn", "share_of_atoms": 0.25}], "energy_above_that_mixture_meV_per_atom": 142}, "notes_on_the_results": {"notes": ["Through its 6 Se, Zr shares edges with 6 Zr. That count leaves out Sn.", "No lower state came from starting with parallel or opposed spins. The first, coarse run had moments, which died in the relaxation."], "on_the_method": {"known_error": "On compounds with a large volume per atom in our tests, it missed measured formation enthalpies by 0.06 eV per atom and volumes by 1.7% on average. Its competing phases and elements may have used any of our builds. Put on one zero, their energies agreed within 0.13 meV per atom in nine of ten, but about one magnetic run in fifty ended in another state."}}, "run_times": {"relaxation_and_ground_state": ["The learned potential PET-MAD, first guess at the structure, which DFT may not use (4 atoms): 15 s on 4 vCPUs (AMD EPYC).", "r²SCAN+rVV10 single point, 7 runs: from 5 s (4 atoms, 392 k-points, light settings) to 10 s (4 atoms, 432 k-points, spin-polarised, light settings) on 4 vCPUs, summing to 49 s.", "r²SCAN+rVV10 single point, 2 runs (8 atoms, 196 k-points, spin-polarised, light settings): 6 to 8 s each on 16 vCPUs (AMD EPYC).", "r²SCAN+rVV10 relaxation, 3 runs (4 atoms): from 6 s (432 k-points, spin-polarised, 6 steps) to 20 s (2,700 k-points, 6 steps) on 16 vCPUs, summing to 35 s.", "r²SCAN+rVV10 single point with band energies (4 atoms, 512 k-points, bands at 267 k-points): 17 s on 4 vCPUs (Intel Xeon).", "r²SCAN+rVV10 single point with density of states (4 atoms, 1,728 k-points): 7 s on 16 vCPUs (AMD EPYC).", "r²SCAN+rVV10+SOC single point with density of states (4 atoms, 1,728 k-points): 21 s on 16 vCPUs (Intel Xeon).", "Together these used 26 vCPU-minutes."]}}